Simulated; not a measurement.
{"formula": "HoReB4", "space_group": "Pbam", "property": "electric field gradients and quadrupole couplings", "method": {"name": "r²SCAN", "program": "our DFT code", "known_error": "In our tests on 74 crystals, 83 quadrupole couplings of various elements lay typically 10% from the measured ones, and within 25% four times in five, though small ones can be far off."}, "notes": ["The gradients are for atoms at rest. Vzz is the tensor's principal value of largest size. A coupling is the size of eQVzz/h, for the isotope's tabulated quadrupole moment Q (Stone, IAEA, INDC(NDS)-0833, 2021). A site's number counts its element's sites in the structure's order. The gradients are calculated with harder PAW data than usual, which can change the gradients at elements other than Re by about a tenth.", "Spin–orbit coupling is left out, which can move the gradients at and beside Re. In our tests it moved some heavy elements' by next to nothing, and Bi's in Bi₂Se₃ by over half.", "In our tests on five metals of lanthanides with 4f in the core, each relaxed in both codes, our DFT code's and VASP's gradients at atoms other than the lanthanide and Pt differed by up to a quarter, and small ones and their asymmetries by more.", "Any hyperfine field from the 4f moments of Ho is left out.", "The remaining notes are on the crystal's structure and ground state.", "Ho is calculated as trivalent, with its 4f electrons held in the core, so their moment and levels are left out. Its PAW file is pslibrary's, regenerated with an added f projector that was set by agreement with VASP.", "The ground state's values with spin–orbit coupling are our DFT code's without it, plus the changes that VASP finds in r²SCAN, since our DFT code can't add it with our PAW files that hold 4f electrons in the core."], "caution": "Some of these results are doubtful; see the notes after them.", "values": {"sites": {"Ho": {"Vzz_1e21_V_per_m2": null}, "Re": {"Vzz_1e21_V_per_m2": 9.18, "asymmetry": 0.44, "Vzz_axis": "at 87° to its shortest bond (to B)", "isotope": "187Re", "quadrupole_coupling_size_MHz": 431, "highest_NQR_line_MHz": 125}, "B1": {"Vzz_1e21_V_per_m2": -0.77, "asymmetry": 0.45, "isotope": "11B", "quadrupole_coupling_size_MHz": 0.755, "highest_NQR_line_MHz": 0.39}, "B2": {"Vzz_1e21_V_per_m2": 0.72, "asymmetry": 0.49, "isotope": "11B", "quadrupole_coupling_size_MHz": 0.705, "highest_NQR_line_MHz": 0.366}, "B3": {"Vzz_1e21_V_per_m2": -0.83, "asymmetry": 0.72, "isotope": "11B", "quadrupole_coupling_size_MHz": 0.813, "highest_NQR_line_MHz": 0.44}, "B4": {"Vzz_1e21_V_per_m2": -0.66, "asymmetry": 0.9, "isotope": "11B", "quadrupole_coupling_size_MHz": 0.647, "highest_NQR_line_MHz": 0.364}}}, "structure": {"cell": {"a": 5.943, "b": 11.495, "c": 3.598}, "sites": [["Ho", "4g", 0.1263, 0.1501, 0], ["Re", "4g", 0.1329, 0.4129, 0], ["B", "4h", 0.0227, 0.6923, 0.5], ["B", "4h", 0.114, 0.5475, 0.5], ["B", "4h", 0.1366, 0.9687, 0.5], ["B", "4h", 0.2124, 0.8153, 0.5]], "relaxed_in": "r²SCAN", "starting_structure": "a calculated one from the Materials Project"}, "ground_state": {"method": "r²SCAN", "program": "our DFT code", "energy_above_hull_meV_per_atom": 0, "magnetic_order_without_4f_moments": "none"}, "notes_on_the_results": {"notes": ["In 10²¹ V/m², Vzz comes out as −7.48 (asymmetry 0.85) at Ho. That isn't given as a value, since the 4f electrons are frozen as a round shell, which leaves out their own gradient.", "By Löwdin's projections, Re's d orbitals hold 5.79 electrons, and dxy + dx²−y² − (dxz + dyz)/2 − dz² is −0.09, with z along the axis of Vzz. These counts move charge from anions to cations, so they compare only between sites with like neighbours, and to about 0.03 electron. A positive imbalance makes Vzz more positive, but uneven p orbitals, which aren't counted, often outweigh it.", "At B1, B2, B3 and B4, a coarser mesh of k-points may change the gradient by up to a quarter, or by 0.04 × 10²¹ V/m² where it is small.", "Where the asymmetry is near 1, Vzz's sign and axis say little."]}, "run_times": {"this_property": ["Our DFT code, r²SCAN single point with electric field gradients, 2 runs (24 atoms, 800 eV cutoff): 29 s (360 k-points) and 40 s (728 k-points) on 16 vCPUs (AMD EPYC).", "Our DFT code, r²SCAN single point (24 atoms, 360 k-points): 14 s on 16 vCPUs (AMD EPYC).", "Together these used 22 vCPU-minutes."]}}